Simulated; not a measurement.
{"formula": "Cr2GaC", "space_group": "P6_3/mmc", "property": "the elastic constants, and the bulk, shear and Young's moduli", "method": {"name": "small strains, starting from the crystal as relaxed in optB86b-vdW", "program": "VASP 6.6.1", "run_in": "optB86b-vdW", "as_run": ["VASP strained the relaxed crystal, in optB86b-vdW."], "in_general": "The cell is strained slightly along each independent direction, its atoms are relaxed, and the elastic constants are read from the stresses, in the ground state's own method and magnetic order. The moduli are Hill's means for a dense polycrystal at 0 K. They say how a perfect crystal gives at first, and nothing of when it yields or breaks. Our DFT code, VASP or ABINIT gives the forces and stresses, and our own scripts fit the constants to them. Outside our DFT code they also relax the atoms, and they correct VASP's stress for its cutoff."}, "notes": ["VASP strained the relaxed crystal, in optB86b-vdW."], "values": {"bulk_modulus_in_GPa": 178, "shear_modulus_in_GPa": 120, "Young's_modulus_in_GPa": 294}, "structure": {"cell": {"a": 2.862, "c": 12.424}, "sites": [["Cr", "4f", "1/3", "2/3", 0.5852], ["Ga", "2c", "1/3", "2/3", 0.25], ["C", "2a", 0, 0, 0]], "relaxed_in": "optB86b-vdW", "starting_structure": "a calculated one from the Materials Project"}, "notes_on_the_results": {"notes": ["Elastic constants in GPa (atoms relaxed under strains of about 2%, x along a and y in the plane of a and b, averaged over magnetic domains): C₁₁ = 322, C₁₂ = 80.7, C₁₃ = 119, C₃₃ = 328, C₄₄ = 133.", "A polycrystal, by Hill's mean: bulk modulus 178 GPa, shear modulus 120 GPa, Young's modulus 294 GPa, Poisson's ratio 0.23."]}, "run_times": {"this_calculation": ["The learned potential PET-OMat, finite-difference Hessian to precondition DFT's relaxation, 7 runs (16 atoms): 10 to 12 s each on 4 vCPUs (Intel Xeon), summing to 75 s.", "VASP, optB86b-vdW relaxation in a fixed cell for the elastic constants, 7 runs (16 atoms, 1,200 k-points, spin-polarised): from 34 min (2 steps) to 8.2 h (3 steps) on 32 vCPUs, summing to 20 h.", "Together these used 639 vCPU-hours."]}}